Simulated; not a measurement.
{"material": "amorphous Al₀.₆Ga₀.₄O₀.₉₁N₀.₃₉ on GaN", "family": "amorphous insulators on GaN and silicon carbide", "design": {"channel": "GaN", "host": "Al", "guest": "Ga", "share": 0.4, "nitrogen": 0.3}, "what": "one cell of amorphous Al₀.₆Ga₀.₄O₀.₉₁N₀.₃₉", "formula": "Al33Ga22N21O51", "method": "Quenched from the melt with the learned potential PET-MAD, which also gave the vibrations, and relaxed with its cell in r²SCAN (our DFT code). The gap with vibrations is from one snapshot, so its difference from the gap at rest is noisy. A gap is at Γ. It passes over one filled level for every 20 anions, and up to as many empty ones that are spread over fewer than ten atoms. The optical permittivity is from r²SCAN in VASP.", "check_against_measurements": {"summary": "Barriers for holes were compared with 18 photoemission values from three groups, mostly of simple oxides on GaN. A change of insulator within one group's values was 0.63 eV off, against 1.03 eV for predicting no change, but among the metal oxides alone it was hardly better than predicting no change. Barriers for electrons failed the same check (1.6 eV off, no better than no change), and oxynitrides, the interface's own dipole and the other properties are unchecked.", "properties": {"barrier for holes": {"bar": "missed, with an error in a change of 0.63 eV, where 0.5 was allowed and predicting no change gives 1.03", "least_change_taken_as_resolved": "0.65 eV"}}, "failed": {"barrier for electrons": "an error in a change of 1.63 eV, against a bar of 0.50 and 1.60 for predicting no change"}}, "known_limit": "Against 12 measured cases on GaN and SiC, ten of this method's conduction edges were within about 0.8 eV, as often high as low. MgO's was about 3 eV too low, and that of an oxide of Al and Ti 1.5 eV too high. So a change in the barrier for electrons between insulators was no better than predicting none.", "caveats": ["By our own rule, a cell is partly crystallised if its cations' strongest Bragg peak is over half a perfect crystal's. Glassy ones have 0.15 to 0.4 of it, and some lie between.", "The hybrid's gaps of these glasses can miss those of real films by about 2 eV either way. Silica's is 9.9 eV against a measured 8.9 (Afanas'ev and Stesmans, 2000), and MgO's barriers on GaN are 2.3 eV for holes and 0.1 for electrons, against a measured 1.2 and 2.8 (Supardan and colleagues, 2019)."], "quench_ps": 14.4, "partly_crystallised": false, "density_g_cm3": 4.024, "optical_permittivity_zz": 3.638, "gap_ev": {"r2scan": 2.6, "hse06": 3.503, "dielectric_dependent_pbe0": 4.452, "dielectric_dependent_pbe0_with_vibrations": 4.209}, "cations": {"Al": {"anions_around": 4.364, "median_bond_angstrom": 1.833}, "Ga": {"anions_around": 4.091, "median_bond_angstrom": 1.917}}, "largest_force_left_ev_angstrom": 0.025, "structure_from_learned_potential": {"lattice_angstrom": [[11.363, 0.0, 0.0], [0.0, 11.363, 0.0], [0.0, 0.0, 11.363]], "sites_fractional": [["O", 0.8614, 0.7277, 0.7407], ["Ga", 0.3591, 0.654, 0.3147], ["O", 0.6427, 0.0692, 0.5491], ["Al", 0.5678, 0.4295, 0.6972], ["O", 0.1572, 0.8966, 0.1072], ["O", 0.8175, 0.6848, 0.1583], ["O", 0.3156, 0.7065, 0.7351], ["O", 0.9784, 0.7748, 0.4855], ["Al", 0.8713, 0.8402, 0.4017], ["Al", 0.733, 0.9465, 0.5948], ["O", 0.2299, 0.0388, 0.6736], ["O", 0.3626, 0.0546, 0.4453], ["O", 0.2113, 0.1357, 0.1049], ["N", 0.4437, 0.176, 0.0691], ["Ga", 0.0452, 0.1335, 0.9973], ["O", 0.1593, 0.0061, 0.3076], ["Al", 0.795, 0.567, 0.4226], ["N", 0.0676, 0.3031, 0.973], ["Al", 0.2719, 0.9394, 0.3896], ["Al", 0.2126, 0.3647, 0.9199], ["Al", 0.8999, 0.3107, 0.3569], ["Ga", 0.578, 0.1331, 0.1517], ["Ga", 0.8637, 0.1082, 0.764], ["Ga", 0.0757, 0.4634, 0.6127], ["Al", 0.4001, 0.2326, 0.4256], ["Al", 0.1142, 0.9541, 0.6], ["O", 0.7403, 0.9076, 0.0256], ["Al", 0.6759, 0.7143, 0.2579], ["Ga", 0.6905, 0.2414, 0.9031], ["Al", 0.3237, 0.3146, 0.6876], ["O", 0.8234, 0.9562, 0.725], ["O", 0.0477, 0.8552, 0.6969], ["O", 0.3445, 0.8384, 0.2952], ["N", 0.8213, 0.5984, 0.5761], ["Al", 0.9645, 0.6933, 0.6199], ["O", 0.7691, 0.7345, 0.3797], ["O", 0.8087, 0.1756, 0.3882], ["O", 0.6397, 0.308, 0.6225], ["O", 0.331, 0.3894, 0.4424], ["Al", 0.3425, 0.0518, 0.0459], ["Ga", 0.319, 0.2714, 0.1532], ["O", 0.2214, 0.5001, 0.854], ["N", 0.1129, 0.6225, 0.5702], ["N", 0.5904, 0.02, 0.2668], ["Al", 0.6127, 0.817, 0.9938], ["Al", 0.5344, 0.8922, 0.7223], ["Al", 0.1527, 0.1585, 0.2616], ["Al", 0.7231, 0.6819, 0.6794], ["O", 0.4132, 0.217, 0.5937], ["Ga", 0.4294, 0.2813, 0.9373], ["N", 0.9732, 0.4663, 0.744], ["O", 0.5008, 0.0482, 0.7214], ["N", 0.6385, 0.451, 0.0641], ["O", 0.9777, 0.0398, 0.1159], ["N", 0.6411, 0.8114, 0.6224], ["Ga", 0.8395, 0.7627, 0.0177], ["O", 0.2419, 0.788, 0.9533], ["O", 0.9265, 0.9409, 0.301], ["Ga", 0.9648, 0.331, 0.8363], ["Al", 0.111, 0.8794, 0.959], ["O", 0.567, 0.4883, 0.5207], ["Al", 0.3477, 0.5639, 0.8007], ["Al", 0.5918, 0.1645, 0.6653], ["Ga", 0.1731, 0.4034, 0.3791], ["O", 0.1538, 0.3377, 0.2225], ["N", 0.9653, 0.8256, 0.9423], ["O", 0.0409, 0.0691, 0.5204], ["O", 0.8315, 0.9622, 0.4842], ["Al", 0.2911, 0.8184, 0.1115], ["O", 0.1148, 0.0267, 0.8937], ["O", 0.7041, 0.1465, 0.7758], ["N", 0.5191, 0.8333, 0.867], ["N", 0.9791, 0.208, 0.7221], ["O", 0.8147, 0.3493, 0.9163], ["O", 0.0763, 0.7605, 0.2728], ["Ga", 0.5116, 0.7673, 0.5107], ["O", 0.3016, 0.2093, 0.3034], ["N", 0.5564, 0.2659, 0.3721], ["N", 0.6691, 0.5399, 0.7656], ["Al", 0.0554, 0.9215, 0.2201], ["Al", 0.8947, 0.5556, 0.2018], ["O", 0.5511, 0.7769, 0.3531], ["O", 0.7005, 0.6916, 0.9535], ["Al", 0.4121, 0.4995, 0.526], ["O", 0.2087, 0.8594, 0.5127], ["O", 0.4056, 0.9255, 0.1092], ["N", 0.0333, 0.3595, 0.4661], ["O", 0.0278, 0.5508, 0.1124], ["Ga", 0.3819, 0.0393, 0.6042], ["Al", 0.9253, 0.8555, 0.7919], ["Al", 0.5909, 0.4706, 0.2141], ["O", 0.4596, 0.576, 0.9255], ["Ga", 0.3812, 0.5393, 0.0717], ["O", 0.9382, 0.5748, 0.3493], ["Al", 0.2536, 0.7167, 0.586], ["Al", 0.238, 0.0908, 0.8196], ["Al", 0.6427, 0.3602, 0.4724], ["N", 0.7118, 0.1828, 0.0665], ["O", 0.8925, 0.1101, 0.924], ["N", 0.2979, 0.6626, 0.149], ["Ga", 0.8201, 0.0468, 0.055], ["Al", 0.0606, 0.662, 0.4076], ["O", 0.5549, 0.3182, 0.8406], ["N", 0.3778, 0.6554, 0.4856], ["Al", 0.9271, 0.0695, 0.3991], ["N", 0.8849, 0.3861, 0.197], ["N", 0.4055, 0.4583, 0.6873], ["Ga", 0.77, 0.348, 0.0835], ["Ga", 0.0538, 0.2301, 0.5797], ["O", 0.334, 0.0007, 0.8997], ["Al", 0.5008, 0.8854, 0.2421], ["Ga", 0.6494, 0.1201, 0.3868], ["O", 0.4217, 0.8739, 0.609], ["O", 0.1804, 0.3312, 0.6363], ["Ga", 0.3597, 0.8246, 0.8563], ["Ga", 0.0332, 0.3796, 0.1173], ["O", 0.1793, 0.5674, 0.3373], ["O", 0.4513, 0.5273, 0.2312], ["Al", 0.6249, 0.5538, 0.9304], ["Ga", 0.822, 0.4901, 0.7036], ["Ga", 0.1407, 0.6363, 0.1851], ["O", 0.6856, 0.5581, 0.2958], ["N", 0.295, 0.2442, 0.8353], ["O", 0.5809, 0.7794, 0.1446], ["O", 0.7841, 0.4032, 0.4264], ["O", 0.008, 0.1827, 0.3145], ["N", 0.3294, 0.3868, 0.0374]]}, "structure_after_r2scan": {"lattice_angstrom": [[11.42, -0.188, -0.173], [-0.188, 11.224, 0.066], [-0.173, 0.066, 11.385]], "sites_fractional": [["O", 0.859, 0.7286, 0.7412], ["Ga", 0.3864, 0.6553, 0.3149], ["O", 0.6437, 0.0762, 0.5462], ["Al", 0.5672, 0.4293, 0.6998], ["O", 0.1581, 0.8948, 0.1108], ["O", 0.8168, 0.6796, 0.1573], ["O", 0.316, 0.7096, 0.7375], ["O", 0.9754, 0.7794, 0.4837], ["Al", 0.8654, 0.8397, 0.3988], ["Al", 0.731, 0.9503, 0.5891], ["O", 0.2279, 0.0375, 0.6706], ["O", 0.3652, 0.0611, 0.4467], ["O", 0.2151, 0.1357, 0.1011], ["N", 0.4474, 0.1774, 0.0691], ["Ga", 0.0509, 0.1318, 0.9947], ["O", 0.1583, 0.0107, 0.3083], ["Al", 0.7929, 0.5681, 0.4212], ["N", 0.0687, 0.3049, 0.9748], ["Al", 0.273, 0.9445, 0.3871], ["Al", 0.2135, 0.3639, 0.9191], ["Al", 0.8996, 0.3139, 0.358], ["Ga", 0.5825, 0.1249, 0.1439], ["Ga", 0.863, 0.1109, 0.7642], ["Ga", 0.0732, 0.4659, 0.6131], ["Al", 0.4005, 0.2362, 0.4249], ["Al", 0.1104, 0.9507, 0.5931], ["O", 0.744, 0.9046, 0.0275], ["Al", 0.6749, 0.7006, 0.2476], ["Ga", 0.6912, 0.2397, 0.9025], ["Al", 0.3227, 0.3149, 0.6878], ["O", 0.8239, 0.9578, 0.7196], ["O", 0.0435, 0.8527, 0.6942], ["O", 0.3449, 0.8514, 0.2914], ["N", 0.8173, 0.602, 0.5753], ["Al", 0.9649, 0.7007, 0.6226], ["O", 0.7588, 0.7342, 0.3747], ["O", 0.8092, 0.1762, 0.3806], ["O", 0.6398, 0.3123, 0.6236], ["O", 0.3285, 0.3877, 0.4444], ["Al", 0.3427, 0.0524, 0.0428], ["Ga", 0.327, 0.2692, 0.1522], ["O", 0.2226, 0.4996, 0.8505], ["N", 0.1099, 0.6285, 0.5732], ["N", 0.5911, 0.0201, 0.2692], ["Al", 0.6134, 0.8144, 0.9928], ["Al", 0.5324, 0.8894, 0.7199], ["Al", 0.1508, 0.1635, 0.2579], ["Al", 0.7213, 0.6814, 0.6776], ["O", 0.4139, 0.2213, 0.5955], ["Ga", 0.4317, 0.2855, 0.9384], ["N", 0.9726, 0.4688, 0.7429], ["O", 0.5023, 0.0467, 0.7188], ["N", 0.6328, 0.4394, 0.0698], ["O", 0.9837, 0.0397, 0.1163], ["N", 0.6378, 0.8119, 0.6201], ["Ga", 0.8391, 0.761, 0.0167], ["O", 0.2425, 0.787, 0.9593], ["O", 0.9267, 0.9384, 0.2981], ["Ga", 0.9651, 0.3338, 0.8383], ["Al", 0.1124, 0.8743, 0.9625], ["O", 0.5638, 0.4921, 0.5235], ["Al", 0.3499, 0.5656, 0.8018], ["Al", 0.5931, 0.1655, 0.6642], ["Ga", 0.1695, 0.4014, 0.3822], ["O", 0.1543, 0.3378, 0.224], ["N", 0.9646, 0.824, 0.9424], ["O", 0.0354, 0.0687, 0.5199], ["O", 0.8233, 0.9624, 0.4757], ["Al", 0.2914, 0.8201, 0.1206], ["O", 0.1153, 0.0228, 0.893], ["O", 0.7058, 0.1471, 0.7753], ["N", 0.5185, 0.835, 0.8664], ["N", 0.9823, 0.2097, 0.7252], ["O", 0.8168, 0.351, 0.9188], ["O", 0.0809, 0.7614, 0.2762], ["Ga", 0.5086, 0.7654, 0.5107], ["O", 0.3045, 0.2097, 0.3001], ["N", 0.5573, 0.2793, 0.3648], ["N", 0.671, 0.5396, 0.7691], ["Al", 0.056, 0.9206, 0.2209], ["Al", 0.9008, 0.5563, 0.2025], ["O", 0.5353, 0.7568, 0.346], ["O", 0.6972, 0.6886, 0.9563], ["Al", 0.4096, 0.4999, 0.5291], ["O", 0.2075, 0.862, 0.5091], ["O", 0.4097, 0.9253, 0.1033], ["N", 0.03, 0.3602, 0.4676], ["O", 0.0323, 0.5538, 0.1166], ["Ga", 0.3788, 0.0401, 0.6055], ["Al", 0.9252, 0.8585, 0.7915], ["Al", 0.5857, 0.4423, 0.2253], ["O", 0.4608, 0.5752, 0.9292], ["Ga", 0.3834, 0.5402, 0.0767], ["O", 0.9328, 0.58, 0.3516], ["Al", 0.2559, 0.7204, 0.5858], ["Al", 0.235, 0.0895, 0.8163], ["Al", 0.643, 0.369, 0.4758], ["N", 0.7161, 0.1768, 0.0634], ["O", 0.8963, 0.1068, 0.923], ["N", 0.3053, 0.6621, 0.1586], ["Ga", 0.8258, 0.0466, 0.0549], ["Al", 0.059, 0.6652, 0.4113], ["O", 0.5558, 0.3153, 0.839], ["N", 0.3738, 0.6547, 0.4869], ["Al", 0.9254, 0.0698, 0.393], ["N", 0.8878, 0.3866, 0.1976], ["N", 0.407, 0.4608, 0.6904], ["Ga", 0.7696, 0.3478, 0.0845], ["Ga", 0.0504, 0.2301, 0.5814], ["O", 0.3343, 0.0018, 0.896], ["Al", 0.5015, 0.8843, 0.2392], ["Ga", 0.6489, 0.1286, 0.3835], ["O", 0.4194, 0.8725, 0.6035], ["O", 0.1803, 0.3341, 0.6351], ["Ga", 0.3592, 0.8286, 0.8636], ["Ga", 0.0342, 0.3805, 0.1181], ["O", 0.1679, 0.564, 0.3465], ["O", 0.4537, 0.516, 0.233], ["Al", 0.6232, 0.5472, 0.9345], ["Ga", 0.8209, 0.4924, 0.7046], ["Ga", 0.1489, 0.6347, 0.1979], ["O", 0.6812, 0.5469, 0.296], ["N", 0.294, 0.2447, 0.8357], ["O", 0.5803, 0.7777, 0.1432], ["O", 0.7856, 0.4023, 0.4306], ["O", 0.0088, 0.1844, 0.3133], ["N", 0.3318, 0.3862, 0.0365]]}, "run_times": ["r²SCAN and HSE06 on the channel's crystal in our DFT code (4 atoms): 11 s on 16 vCPUs (Intel Xeon).", "melt, quench and vibrations of the glass with PET-MAD, 6 runs (127 atoms): 2,342 to 5,694 s each on 4 vCPUs (AMD EPYC).", "r²SCAN relaxation of the glass in our DFT code, 6 runs (127 atoms): 128 to 380 s each on 16 vCPUs (AMD EPYC, Intel Xeon).", "levels of the glass in our DFT code, once with HSE06 and twice with dielectric-dependent PBE0, 6 runs (127 atoms): 164 to 456 s each on 16 vCPUs (AMD EPYC, Intel Xeon).", "melt and quench of the insulator on the channel with PET-MAD, 10 runs (314 atoms): 1,234 to 1,702 s each on 16 vCPUs (AMD EPYC).", "r²SCAN relaxation of the stack in our DFT code, 10 runs (404 atoms): 405 to 1,304 s each on 16 vCPUs (Intel Xeon)."]}